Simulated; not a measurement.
{"compound": "Si2H6O", "formula": "H6OSi2", "g_per_mol": 78.2, "smiles": "[SiH3]O[SiH3]", "crystal": "The start is a measured structure (Barrow et al., 1979, Acta Crystallographica B (24,1968-38,1982) 35 2093; COD 2107417). As it's used here, it's in P2_12_12_1 and is made of molecules, with 4 H6OSi2 in a primitive cell.", "method": "Plane-wave PAW DFT in VASP 6.6.1, at 520 eV, without spin–orbit coupling. rev-vdW-DF2 relaxed the crystal, with its cell and in its starting symmetry unless a mode at Γ proved clearly unstable, and the free molecule. r²SCAN-D4, r²SCAN+rVV10 and, in all but the dearest crystals, PBE0-D4 are single points on those structures. The compound is taken to stay this crystal and to evaporate whole: melting, other crystal forms, the loss of a ligand and decomposition weren't calculated, so a value doesn't show that it can be sublimed. Each molecule is in a cube that keeps it over 9 Å from its images, with a dipole correction. The crystal's k-mesh is 4×2×2 for its energies, in a primitive cell of 4.6×7.6×12.7 Å. PBE0's exact exchange is cut off at 7 Å in both phases. No larger or smaller molecule was tried in the vapour. Every method shares rev-vdW-DF2's harmonic vibrations. The crystal has no thermal expansion or disorder, which overstates the entropy of sublimation and the pressure. The gas is ideal, with one conformer and any mirror image. Above its melting point the real pressure is the liquid's, which is lower. The vibrations come from finite differences, of 0.007 Å in the gas and 0.015 Å in the crystal, in a cell of 144 atoms at one k-point, with Phonopy and no dipole–dipole correction. Imaginary modes count as real, and none as under 8 cm⁻¹. By our own approximation, each group that can turn has a weak further spring, so that its entropy tends to a free rotor's and doesn't grow without limit.", "known_errors": ["In a check against measurements, rev-vdW-DF2 met our marks for enthalpies and temperatures, but missed our mark for changes between like compounds. They're mostly halides, carbonyls, cyclopentadienyls and β-diketonates, with no amide or alkoxide. Some vibrations, single points and gases' shapes were redone after its first scores.", "On 69 measured crystals the enthalpy's mean error was 13% in rev-vdW-DF2, 13% in r²SCAN-D4, 19% in r²SCAN+rVV10 and 11% in PBE0-D4, with biases of +8%, +3%, +17% and +3%. Part of that is the measurements', as two of one compound differ by 13% on average, in the 39 that have several. In rev-vdW-DF2 the change between 92 like pairs was off by 14 kJ/mol (81% of its mean size), with the right sign in 40 of the 53 changes of 10 kJ/mol or more.", "On 29, the kelvins at which a measured pressure is reached were off by 8%, 12%, 8% and 12%, in that order of methods, and the pressures by a mean 1.0, 1.6, 1.0 and 1.7 powers of ten. For the 16 metal-organics, hypothetical packings included, log10 of the calculated pressure over the measured one averaged +1.2, +1.9, +0.1 and +2.4, and 9 M(acac)3's entropies of sublimation were 12 to 20% too high, which r²SCAN+rVV10's high enthalpies offset.", "Hypothetical packings were off by 24% in 25 enthalpies and 15% in 6 temperatures, in rev-vdW-DF2. The worst temperature, ZrBr4's, was off by -44%.", "A second DFT program, our DFT code, repeated 44 early crystals' static energies on the same structures. It differed by a mean 1.5% in r²SCAN+rVV10, but was always lower in rev-vdW-DF2: by 4 to 7% for compounds with carbon, and by up to 18% for halides.", "In small crystals, 680 eV (six tested) or finer grids (five) moved the static energies by 0.6% at most. Another 3 Å on the least vacuum and the mesh's least repeat (eleven) moved them by up to 0.3%, or 2% in SbI3. A larger cell for the vibrations moved six crystals' entropies by up to 1.6%, and their lowest optical modes by up to 7%, but in 39 whose first cell had forces of over 0.04 eV/Å it moved the entropy by up to 6%, and in 17 of those a low mode by 10 to 58%. ", "For a random 30 early molecules of over 35 atoms, a longer search of the gas's shapes, from another seed, gained at most 0.6 kJ/mol (0.3% of the static energy). "], "spin": {"net_unpaired_electrons": "0", "about": "No other spin of the crystal's own molecule was calculated."}, "sublimation": [{"change": "Si2H6O, crystal → Si2H6O, gas", "static_energy_kJ_per_mol": {"rev-vdW-DF2": 46.6, "r²SCAN-D4": 42.2, "r²SCAN+rVV10": 45.1, "PBE0-D4": 47.5, "range": "5.3 kJ/mol, 12% of their mean size"}, "enthalpy_at_298_K_kJ_per_mol": {"rev-vdW-DF2": 40.7, "r²SCAN-D4": 36.4, "r²SCAN+rVV10": 39.3, "PBE0-D4": 41.7, "range": "5.3 kJ/mol, 13% of their mean size"}, "entropy_at_298_K_and_1_bar_J_per_mol_K": 174, "zero_point_change_kJ_per_mol": -5.0}], "vapour_pressure_over_the_crystal": {"°C": [-150, -100, -50, 25], "K_at_which_it_is_133_Pa_(1_Torr)": {"rev-vdW-DF2": 180, "r²SCAN-D4": 162, "r²SCAN+rVV10": 174, "PBE0-D4": 184, "range": "22 K, 13% of their mean size"}}, "parts_of_the_first_static_energy_kJ_per_mol": {"parting_the_rigid_molecules_in_rev-vdW-DF2": 47.9, "their_relaxing_in_the_gas_in_rev-vdW-DF2": -1.3, "the_D4_term_of_r²SCAN-D4": 22.9, "the_D4_term_of_PBE0-D4": 46.3}, "in_rev-vdW-DF2": {"mean_bonds_Å": {"measured": {"Si–O": 1.631}, "relaxed_crystal": {"Si–O": 1.66}, "gas": {"Si–O": 1.647}}, "crystal": {"density_g_per_cm3": 1.178, "short_contacts_between_molecules_Å": {"Si···O": 2.96, "Si···Si": 3.83, "Si···H": 3.0}, "lowest_optical_modes_at_Γ_cm-1": "38 43 45 48 58 58 65 75 77 82 83 97", "space_group": "P2_12_12_1", "hall_symbol": "P 2ac 2ab", "cell_Å_and_degrees": [4.559, 7.63, 12.684, 90.0, 90.0, 90.0], "fractional_sites": "Si 0.7100 0.4894 0.0464; Si 0.9620 0.2560 0.2271; O 0.8578 0.4337 0.1607; H 0.5017 0.3497 0.0111; H 0.5477 0.6568 0.0622; H 0.9438 0.5126 0.9652; H 0.2823 0.2301 0.2098; H 0.7901 0.1029 0.1879; H 0.9002 0.2899 0.3407"}, "gas": {"Si2H6O": {"search": "The learned potential OrbMol-v2 relaxed 16 shaken starts, with any groups turned, and no other isomer tried. DFT relaxed the shape that it has in the crystal's start, and the potential's lowest. They ended within 0.3 kJ/mol.", "dipole_D": 0.3, "lowest_modes_cm-1": "33 52 97 581 689 700 723 727 928 930 932 933", "structure_Å": "Si -0.990 0.978 0.737; Si 0.851 -1.025 -0.840; O 0.311 0.104 0.231; H -1.502 1.827 -0.380; H -2.077 0.062 1.192; H -0.553 1.842 1.867; H 0.668 -0.534 -2.238; H 0.093 -2.299 -0.666; H 2.296 -1.258 -0.573"}}}, "run_times": ["r²SCAN single point on a molecule, to choose its spin, in VASP (9 atoms): 27 s on 16 vCPUs (AMD EPYC).", "rev-vdW-DF2 relaxation of a crystal and its cell in VASP (36 atoms): 101 s on 16 vCPUs (AMD EPYC).", "rev-vdW-DF2 force constants of a crystal by finite differences in VASP (144 atoms): 2,655 s on 16 vCPUs (AMD EPYC).", "phonons and free energies from the force constants, in Phonopy (36 atoms): 2 s on 4 vCPUs (Intel Xeon).", "single points on a crystal, up to r²SCAN+rVV10, in VASP (36 atoms): 50 s on 16 vCPUs (Intel Xeon).", "single points on a crystal, up to PBE0, in VASP (36 atoms): 140 s on 16 vCPUs (Intel Xeon).", "rev-vdW-DF2 single point on a molecule in its crystal's shape, in VASP (9 atoms): 89 s on 16 vCPUs (Intel Xeon).", "a search of a molecule's shapes, with the learned potential OrbMol-v2 (9 atoms): 17 s on 8 vCPUs (AMD EPYC).", "rev-vdW-DF2 relaxation of a molecule in VASP, 2 runs (9 atoms): 103 to 239 s each on 16 vCPUs (AMD EPYC).", "rev-vdW-DF2 force constants of a molecule by finite differences in VASP (9 atoms): 669 s on 16 vCPUs (Intel Xeon).", "single points on a molecule, up to r²SCAN+rVV10, in VASP (9 atoms): 125 s on 16 vCPUs (Intel Xeon).", "single points on a molecule, up to PBE0, in VASP (9 atoms): 63 s on 16 vCPUs (AMD EPYC)."]}